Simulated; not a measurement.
{"formula": "Sr3Fe2SnO9", "space_group": "P-3m1", "property": "plasma frequency and Fermi velocity", "method": {"name": "r²SCAN+U (U = 2.5 eV on Fe)", "program": "The DFT code and BoltzTraP2 26.3.1", "known_error": "In our tests on 28 metals, its plasma frequencies missed the measured ones by 13% in the median and were mostly too high, most of all in the magnets Fe and FeSn, at 1.7 and 2.6 times the measured."}, "notes": ["BoltzTraP2 interpolated the bands from 885 irreducible k-points. The sums over the Fermi surface are at 300 K, without spin–orbit coupling. The plasma frequency is Drude's, unscreened. All electrons are taken to have one mean free path λ, which isn't calculated. Correlations that make electrons heavier are left out.", "These figures depend on the U, and this method can leave a real Mott insulator metallic.", "These are the figures of the magnetic order that is given, and can change much with that order.", "The remaining notes are on the crystal's structure and ground state.", "r²SCAN+U can choose the wrong magnetic order, or give one to a crystal that really has none."], "caution": "The crystal's structure or ground state is in some doubt; see the notes after the results.", "values": {"plasma_frequency_eV": 1.61, "rms_fermi_velocity_1e5_m_per_s": 3.65, "resistivity_times_mean_free_path_1e-16_ohm_m2": 77.4, "lowest_plasma_frequency_eV": 1.4, "highest_plasma_frequency_eV": 1.71, "resistivity_times_mean_free_path_along_best_axis_1e-16_ohm_m2": 70.0, "resistivity_times_mean_free_path_along_worst_axis_1e-16_ohm_m2": 97.8, "spin_polarisation_of_current_percent": 99}, "structure": {"cell": {"a": 5.551, "c": 6.795}, "sites": [["Sr", "1a", 0, 0, 0], ["Sr", "2d", "1/3", "2/3", 0.3262], ["Fe", "2d", "1/3", "2/3", 0.837], ["Sn", "1b", 0, 0, 0.5], ["O", "3e", 0.5, 0, 0], ["O", "6i", 0.1706, 0.8294, 0.6744]], "relaxed_in": "r²SCAN+U (U = 2.5 eV on Fe)", "starting_structure": "a calculated one from the Alexandria database"}, "ground_state": {"method": "r²SCAN+U", "program": "dft", "energy_above_hull_meV_per_atom": 38, "magnetic_order": "ferromagnetic"}, "notes_on_the_results": {"notes": ["The plasma frequency is 1.71 eV in the ab plane and 1.40 along c, with a root mean square of 1.61.", "The resistivity times λ is 70.0 × 10⁻¹⁶ Ω m² in the ab plane and 97.8 along c, with a harmonic mean of 77.4.", "The mean plasma frequency is 1.61 eV for the majority spin and 0.10 eV for the minority spin, which add in squares. In these sums the two spins have 0.08 and 0.01 states per eV and atom, with root-mean-square velocities of 3.76 and 0.88 × 10⁵ m/s. With one relaxation time, the current's spin polarisation is 99%, in favour of the majority spin.", "The remaining notes are on the crystal's structure and ground state.", "The Fe ions lie on a symmetry axis and, by a rough count from the net moment, may have their d level partly filled, and no run started from a Jahn–Teller distortion that alternates from ion to ion. So r²SCAN+U could have missed a gap that needs such a distortion, or an order of the orbitals or charges.", "The crystal comes out as a metal with its U, which suits insulators: a U favours moments, and an order of charges or orbitals that would open a gap can be missed."]}, "run_times": {"this_property": ["r²SCAN+U single point with band energies, 8 runs (15 atoms, 486 k-points, spin-polarised): from 18 s (bands at 60 k-points) to 90 s (bands at 320 k-points) on 16 vCPUs, summing to 5.8 min.", "BoltzTraP2, band interpolation and Boltzmann transport, 4 runs (15 atoms, 10 bands): from 4 s (60 irreducible k-points) to 9 s (885 irreducible k-points) on 4 vCPUs (AMD EPYC), summing to 23 s.", "Together these used 95 vCPU-minutes."]}}